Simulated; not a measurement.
{"formula": "C9H9N3O4", "space_group": "P-1", "property": "relaxed structure and formation energy", "method": {"name": "r²SCAN+rVV10", "program": "dft", "known_error": "On molecular and organic crystals with hydrogen in our tests, none with a Hubbard U, it put 14 formation energies 0.1 eV per atom below their measured enthalpies, and made volumes 5% too small, on average. Its competing phases and elements may have used any of our builds. Put on one zero, their energies agreed within 0.13 meV per atom in nine of ten, but about one magnetic run in fifty ended in another state."}, "notes": ["The hull is built from a list of measured and predicted phases of these elements, in the same method. Most of those were relaxed by a learned potential and then loosely by DFT, which in a few left the potential's cell as it was.", "The formation energy leaves out zero-point energy, which matters with so much hydrogen.", "The cohesive energy is relative to free atoms, and not to free molecules.", "An organic compound can lie far above the hull and still keep, since its bonds change only over high barriers.", "The groups are judged by their atoms' distances, and leave out bonds to metals.", "A label such as C1 counts that element's sites, in the structure's order.", "The formation energy is relative to graphite, H₂ molecules, O₂ molecules and N₂ molecules.", "Our list of phases has no other structure of this formula, so none was compared.", "In a crystal of molecules, the gap in r²SCAN+rVV10 was typically 35 to 45% narrower than by G₀W₀ in our tests."], "values": {"formation_energy_eV_per_atom": -0.269, "energy_above_hull_meV_per_atom": 303, "cohesive_energy_eV_per_atom": 4.92, "band_gap_eV": 4.1, "gap_is_direct": false, "least_direct_gap_eV": 4.14, "density_g_per_cm3": 1.56, "volume_Å3_per_atom": 9.48, "magnetic_order": "none", "covalent_groups_of_non_metals_per_formula_unit": {"C9H9N3O4": 1}, "dimensions_of_bonding": 0, "is_polar": false, "nearest_neighbours_Å": {"C–H": 1.08, "C–N": 1.15, "C–O": 1.22, "N–N": 1.32}, "neighbours": {"C1 and C7": "2 O at 1.22 to 1.33 Å (125° apart) and 1 C at 1.46 to 1.47 Å", "C2 and C5": "1 N at 1.34 to 1.37 Å and 2 C at 1.38 to 1.47 Å", "C3 and C9": "3 H at 1.09 Å and 1 O at 1.45 Å", "C4": "1 H at 1.08 Å and 2 C at 1.38 and 1.40 Å (C–C–C 104°)", "C6": "1 N at 1.15 Å and 1 C at 1.45 Å (N–C–C 175°)", "C8": "2 H at 1.09 and 1.10 Å (108° apart), 1 C at 1.45 Å and 1 N at 1.46 Å (C–C–N 111°)", "H1, H2, H3, H4, H5, H6, H7, H8 and H9": "1 C at 1.08 to 1.10 Å", "O1 and O3": "2 C at 1.33 to 1.45 Å (115° apart)", "O2 and O4": "1 C at 1.22 Å", "N1": "1 N at 1.32 Å and 1 C at 1.34 Å (N–N–C 105°)", "N2": "1 N at 1.32 Å and 2 C at 1.37 and 1.46 Å", "N3": "1 C at 1.15 Å"}, "lowest_mixture_of_other_formulas": [{"formula": "NH4CH2O2N", "space_group": "Ibam", "share_of_atoms": 0.385, "formation_energy_eV_per_atom": -0.731, "structure_is_from": "the Materials Project"}, {"formula": "NH4HCO3", "space_group": "Pccn", "share_of_atoms": 0.3, "formation_energy_eV_per_atom": -0.965, "structure_is_from": "the Materials Project"}, {"formula": "C", "share_of_atoms": 0.295}, {"formula": "N2", "space_group": "P4_2/mnm", "share_of_atoms": 0.02, "formation_energy_eV_per_atom": -0.047, "structure_is_from": "the Materials Project"}], "energy_above_that_mixture_meV_per_atom": 303}, "structure": {"cell": {"a": 6.756, "b": 7.734, "c": 10.129, "alpha": 76.08, "beta": 91.07, "gamma": 68.38}, "sites": [["C", "2i", 0.0032, 0.2459, 0.2722], ["C", "2i", 0.1164, 0.615, 0.6528], ["C", "2i", 0.1195, 0.1994, 0.0618], ["C", "2i", 0.161, 0.6595, 0.5173], ["C", "2i", 0.2646, 0.4819, 0.4918], ["C", "2i", 0.3189, 0.0411, 0.7629], ["C", "2i", 0.3446, 0.4315, 0.3672], ["C", "2i", 0.3688, 0.1365, 0.6337], ["C", "2i", 0.3846, 0.5517, 0.1382], ["H", "2i", 0.0604, 0.0849, 0.0686], ["H", "2i", 0.0945, 0.2886, 0.9574], ["H", "2i", 0.1243, 0.8001, 0.4478], ["H", "2i", 0.2889, 0.1389, 0.1009], ["H", "2i", 0.3068, 0.0962, 0.5505], ["H", "2i", 0.2783, 0.4936, 0.0992], ["H", "2i", 0.3644, 0.6913, 0.0715], ["H", "2i", 0.4502, 0.5506, 0.8495], ["H", "2i", 0.4565, 0.9144, 0.3644], ["O", "2i", -0.0013, 0.3279, 0.1404], ["O", "2i", 0.0974, 0.0748, 0.328], ["O", "2i", 0.3254, 0.5874, 0.2688], ["O", "2i", 0.4167, 0.2675, 0.3555], ["N", "2i", 0.1876, 0.4233, 0.7081], ["N", "2i", 0.2751, 0.3458, 0.6097], ["N", "2i", 0.2886, 0.9538, 0.8641]], "relaxed_in": "r²SCAN+rVV10", "before_relaxation": {"source": "a measured one from the Crystallography Open Database", "space_group": "P-1", "cell": {"a": 6.865, "b": 7.779, "c": 11.133, "alpha": 71.63, "beta": 80.62, "gamma": 68.19}, "sites": [["C", "2i", 0.0019, 0.2473, 0.2684], ["C", "2i", 0.1093, 0.6146, 0.6558], ["C", "2i", 0.1214, 0.206, 0.0643], ["C", "2i", 0.1584, 0.6588, 0.5261], ["C", "2i", 0.2599, 0.4841, 0.4999], ["C", "2i", 0.3334, 0.0389, 0.7695], ["C", "2i", 0.3451, 0.4357, 0.3799], ["C", "2i", 0.3615, 0.1366, 0.6376], ["C", "2i", 0.3912, 0.5741, 0.1592], ["H", "2i", 0.0551, 0.1121, 0.0772], ["H", "2i", 0.1136, 0.2814, 0.9773], ["H", "2i", 0.1289, 0.7808, 0.4689], ["H", "2i", 0.2659, 0.1417, 0.0851], ["H", "2i", 0.2977, 0.0943, 0.5858], ["H", "2i", 0.2984, 0.5262, 0.1342], ["H", "2i", 0.3851, 0.6967, 0.1011], ["H", "2i", 0.4678, 0.5153, 0.8414], ["H", "2i", 0.4896, 0.8971, 0.3865], ["O", "2i", 0.014, 0.3323, 0.1458], ["O", "2i", 0.074, 0.0765, 0.3165], ["O", "2i", 0.3273, 0.596, 0.286], ["O", "2i", 0.4183, 0.2753, 0.368], ["N", "2i", 0.1754, 0.4232, 0.7096], ["N", "2i", 0.2667, 0.3459, 0.6138], ["N", "2i", 0.3192, 0.9504, 0.8716]]}}, "measured": ["Measured at an unlisted temperature: a = 6.865 Å, b = 7.779 Å, c = 11.133 Å, α = 71.63°, β = 80.62° and γ = 68.19° (Qu, Acta Crystallographica E, 2009; COD 2222388). The relaxed volume is 9.4% smaller. In the measured cell, the relaxed fractional coordinates put the farthest atom 0.58 Å from its measured place."], "notes_on_the_results": {"notes": ["DFT reaches this structure both by itself and after a learned potential has taken the relaxation's first steps. No distortion of lower symmetry was looked for, except any that an order of spins or orbitals brings, so the crystal may be unstable against one.", "Its volume ends 9% smaller and its cell's c ends 9% shorter than in the measured structure from which it began. The calculation leaves out thermal and zero-point expansion.", "The strongest bonds, judged by their lengths, form separate C₉H₉O₄N₃ groups, and the shortest contact between those is H–O at 2.12 Å. Between atoms other than H it is C–O at 2.89 Å.", "No moments survive from a start with parallel spins.", "The band gap is indirect, from the zone-boundary point k = (0.5, 0, −0.5) to the zone-boundary point k = (0, 0, 0.5). The least direct gap lies at the zone-boundary point k = (0, 0, 0.5). Here k is in the reciprocal axes of the conventional cell."]}, "run_times": {"relaxation_and_ground_state": ["The learned potential PET-MAD, first guess at the structure, which DFT may not use (50 atoms): 28 s on 4 vCPUs (Intel Xeon).", "r²SCAN+rVV10 single point, 2 runs (50 atoms, 18 k-points, spin-polarised): 12 s each on 16 vCPUs.", "r²SCAN+rVV10 relaxation, 5 runs (50 atoms): from 14 s (24 k-points, 2 steps) to 32 s (18 k-points, 18 steps) on 16 vCPUs, summing to 1.7 min.", "r²SCAN+rVV10 single point with band energies, 2 runs (50 atoms, 24 k-points): 17 s (bands at 93 k-points) and 23 s (bands at 51 k-points) on 16 vCPUs.", "Together these used 47 vCPU-minutes."]}}